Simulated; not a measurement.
{"formula": "C14H26AuF6N10Ni2O4P", "space_group": "P-1", "property": "relaxed structure and formation energy", "method": {"name": "r²SCAN+rVV10", "program": "dft", "known_error": "On molecular and organic crystals with hydrogen in our tests, none with a Hubbard U, it put 14 formation energies 0.1 eV per atom below their measured enthalpies, and made volumes 5% too small, on average. Its competing phases and elements may have used any of our builds. Put on one zero, their energies agreed within 0.13 meV per atom in nine of ten, but about one magnetic run in fifty ended in another state."}, "notes": ["The values with spin–orbit coupling rest on a further run, with no atom moved and the spins started along c. All the others leave it out.", "The hull is built from a list of measured and predicted phases of these elements, in the same method. Most of those were relaxed by a learned potential and then loosely by DFT, which in a few left the potential's cell as it was.", "In our tests the cohesive energies of 22 transition metals missed by 0.4 eV per atom on average, and a compound carries its elements' errors in proportion.", "The formation energy leaves out zero-point energy, which matters with so much hydrogen, and in our tests those of compounds rich in N–H bonds lay 0.06 to 0.19 eV per atom below their measured enthalpies.", "An organic compound can lie far above the hull and still keep, since its bonds change only over high barriers.", "The groups are judged by their atoms' distances, and leave out bonds to metals.", "A label such as C1 counts that element's sites, in the structure's order.", "Our list of phases has no other structure of this formula, so none was compared.", "Without a U, the gap in r²SCAN+rVV10 of a compound with moments on an open d shell can be several times too narrow.", "r²SCAN+rVV10 can choose the wrong magnetic order, or give one to a crystal that really has none."], "structure": {"cell": {"a": 7.02, "b": 7.044, "c": 14.215, "alpha": 77.53, "beta": 76.34, "gamma": 76.52}, "sites": [["Ni", "2i", 0.339, 0.3355, 0.1837], ["Au", "1a", 0, 0, 0], ["C", "2i", 0.096, 0.5572, 0.3397], ["C", "2i", 0.1315, 0.1079, 0.0811], ["C", "2i", 0.151, 0.149, 0.882], ["C", "2i", 0.2766, 0.653, 0.2918], ["C", "2i", 0.3763, 0.8332, 0.6925], ["C", "2i", 0.4055, 0.5837, 0.9994], ["C", "2i", 0.4608, 0.6303, 0.6639], ["P", "1b", 0, 0, 0.5], ["O", "2i", 0.2744, 0.5834, 0.0766], ["O", "2i", 0.3982, 0.7068, 0.9214], ["N", "2i", 0.0703, 0.4305, 0.2749], ["N", "2i", 0.2117, 0.1768, 0.1236], ["N", "2i", 0.241, 0.2375, 0.8149], ["N", "2i", 0.4468, 0.5019, 0.2564], ["N", "2i", 0.4631, 0.1007, 0.2798], ["H", "2i", 0.0222, 0.489, 0.7708], ["H", "2i", 0.0363, 0.3278, 0.6453], ["H", "2i", 0.006, 0.3162, 0.3154], ["H", "2i", 0.117, 0.464, 0.4098], ["H", "2i", 0.2443, 0.7643, 0.2282], ["H", "2i", 0.2554, 0.8242, 0.7568], ["H", "2i", 0.3119, 0.7257, 0.3444], ["H", "2i", 0.3171, 0.9365, 0.6324], ["H", "2i", 0.3614, 0.0621, 0.3408], ["H", "2i", 0.3461, 0.5675, 0.6476], ["H", "2i", 0.4244, 0.3557, 0.4027], ["H", "2i", 0.4475, 0.4271, 0.7899], ["H", "2i", 0.4783, 1.0215, 0.7522], ["F", "2i", 0.0402, 0.0089, 0.3823], ["F", "2i", 0.1424, 0.7838, 0.5117], ["F", "2i", 0.1912, 0.1025, 0.4863]], "relaxed_in": "r²SCAN+rVV10", "before_relaxation": {"source": "a measured one from the Crystallography Open Database", "space_group": "P-1", "cell": {"a": 7.121, "b": 7.178, "c": 14.606, "alpha": 77.33, "beta": 76.76, "gamma": 76.62}, "sites": [["Ni", "2i", 0.3389, 0.3418, 0.1786], ["Au", "1a", 0, 0, 0], ["C", "2i", 0.1, 0.5597, 0.3288], ["C", "2i", 0.1207, 0.1124, 0.0804], ["C", "2i", 0.1517, 0.1451, 0.887], ["C", "2i", 0.2778, 0.6473, 0.2874], ["C", "2i", 0.3895, 0.834, 0.6943], ["C", "2i", 0.4098, 0.5842, 0.9994], ["C", "2i", 0.4679, 0.6385, 0.6679], ["P", "1b", 0, 0, 0.5], ["O", "2i", 0.2804, 0.5854, 0.0736], ["O", "2i", 0.4066, 0.7071, 0.9235], ["N", "2i", 0.0768, 0.44, 0.2675], ["N", "2i", 0.1977, 0.1824, 0.1204], ["N", "2i", 0.2421, 0.232, 0.8234], ["N", "2i", 0.4502, 0.4939, 0.254], ["N", "2i", 0.4527, 0.1038, 0.2718], ["H", "2i", 0.0113, 0.4919, 0.7688], ["H", "2i", 0.0152, 0.3379, 0.6633], ["H", "2i", 0.0284, 0.3367, 0.3035], ["H", "2i", 0.1126, 0.4822, 0.3913], ["H", "2i", 0.2518, 0.7503, 0.2339], ["H", "2i", 0.2743, 0.8289, 0.7447], ["H", "2i", 0.3096, 0.7037, 0.3352], ["H", "2i", 0.3514, 0.9264, 0.6395], ["H", "2i", 0.3584, 0.0705, 0.3215], ["H", "2i", 0.3634, 0.589, 0.6543], ["H", "2i", 0.4309, 0.3522, 0.3891], ["H", "2i", 0.4542, 0.4471, 0.7862], ["H", "2i", 0.4956, 0.9987, 0.7581], ["F", "2i", 0.027, 0.0188, 0.3851], ["F", "2i", 0.1419, 0.7951, 0.5076], ["F", "2i", 0.1747, 0.1065, 0.4902]]}}, "values": {"formation_energy_eV_per_atom": -0.546, "energy_above_hull_meV_per_atom": 212, "cohesive_energy_eV_per_atom": 4.46, "band_gap_eV": 2.24, "gap_is_direct": false, "least_direct_gap_eV": 2.25, "density_g_per_cm3": 2.18, "volume_Å3_per_atom": 10.23, "magnetic_order": "antiferromagnetic", "kind_of_order_is_decided_in_this_method": true, "net_moment_μB_per_formula_unit": 0.0, "formation_energy_with_spin_orbit_eV_per_atom": -0.547, "band_gap_with_spin_orbit_eV": 2.25, "covalent_groups_of_non_metals_per_formula_unit": {"C4H13N3": 2, "CN": 4, "C2O4": 1, "PF6": 1}, "dimensions_of_bonding": 1, "is_polar": false, "nearest_neighbours_Å": {"N–H": 1.01, "C–H": 1.09, "C–N": 1.15, "C–O": 1.26, "P–F": 1.61, "Au–C": 1.99, "Ni–N": 2.01}, "neighbours": {"Ni": "4 N (1 at 2.01, 1 at 2.07 and 2 at 2.08 Å) and 2 O at 2.09 Å [NiN₄O₂ octahedron, angles 80 to 100°]", "Au": "4 C at 1.99 Å [AuC₄ square]", "C1, C4, C5 and C7": "2 H at 1.09 Å (107 to 109° apart), 1 N at 1.47 to 1.48 Å and 1 C at 1.52 Å (N–C–C 108 to 110°)", "C2 and C3": "1 N at 1.15 to 1.16 Å and 1 Au at 1.99 Å (N–C–Au 176 to 178°)", "C6": "2 O at 1.26 Å (126° apart) and 1 C at 1.56 Å", "P": "6 F (2 at 1.61 and 4 at 1.62 Å)", "O1 and O2": "1 C at 1.26 Å and 1 Ni at 2.09 Å (C–O–Ni 112 to 113°)", "N1 and N5": "2 H at 1.01 to 1.02 Å (107 to 108° apart), 1 C at 1.48 Å and 1 Ni at 2.07 to 2.08 Å (C–N–Ni 106 to 111°)", "N2": "1 C at 1.15 Å and 1 Ni at 2.01 Å (C–N–Ni 171°)", "N3": "1 C at 1.16 Å", "N4": "1 H at 1.02 Å, 2 C at 1.47 and 1.48 Å (C–N–C 113°) and 1 Ni at 2.08 Å", "H1, H12 and H13": "1 N at 1.02 Å, facing 1 N at 2.11 to 2.14 Å (N–H···N 150 to 155°)", "H2, H4, H5, H6, H7, H8, H10 and H11": "1 C at 1.09 Å", "H3 and H9": "1 N at 1.01 to 1.02 Å, facing 1 F at 2.15 to 2.17 Å (N–H···F 148 to 151°)", "F1, F2 and F3": "1 P at 1.61 to 1.62 Å"}, "lowest_mixture_of_other_formulas": [{"formula": "NH4F", "space_group": "P-43m", "share_of_atoms": 0.316, "formation_energy_eV_per_atom": -0.962, "structure_is_from": "our own calculations"}, {"formula": "(NH4)2HPO4", "space_group": "P2_1/c", "share_of_atoms": 0.25, "formation_energy_eV_per_atom": -1.097, "structure_is_from": "the Materials Project"}, {"formula": "C", "share_of_atoms": 0.219}, {"formula": "NH4NiF3", "space_group": "I4/mcm", "share_of_atoms": 0.123, "formation_energy_eV_per_atom": -1.419, "structure_is_from": "our own calculations"}, {"formula": "N2", "space_group": "P4_2/mnm", "share_of_atoms": 0.053, "formation_energy_eV_per_atom": -0.047, "structure_is_from": "the Materials Project"}, {"formula": "Ni3AuN", "space_group": "Pm-3m", "share_of_atoms": 0.029, "formation_energy_eV_per_atom": -0.07, "structure_is_by_analogy": true}, {"formula": "Au", "share_of_atoms": 0.01}], "energy_above_that_mixture_meV_per_atom": 212}, "measured": ["Measured at an unlisted temperature: a = 7.121 Å, b = 7.178 Å, c = 14.606 Å, α = 77.33°, β = 76.76° and γ = 76.62° (Inorganic Chemistry, 2003; COD 4313081). The relaxed volume is 6.0% smaller. In the measured cell, the relaxed fractional coordinates put every atom but H within 0.16 Å of its measured place, and every H within 0.29 Å. A measured place of H is often rough, above all where it was found with X-rays, which hardly see H and put it too near the atom that it is bonded to."], "notes_on_the_results": {"notes": ["DFT reaches this structure both by itself and after a learned potential has taken the relaxation's first steps. No distortion of lower symmetry was looked for, except any that an order of spins or orbitals brings, so the crystal may be unstable against one.", "Its volume ends 6% smaller than in the measured structure from which it began. The calculation leaves out thermal and zero-point expansion.", "The strongest bonds, judged by their lengths, form chains and separate PF₆ groups, and the shortest contact between those is N–H at 2.14 Å. That joins two of one kind of part, and not parts of different kinds. Between atoms other than H it is C–F at 3.02 Å.", "The formation energy is relative to ferromagnetic fcc Ni, fcc Au, graphite, black P (measured enthalpies usually start from red P or else from white P, which lies higher), O₂ molecules, N₂ molecules, H₂ molecules and F₂ molecules.", "The NH₄F in the mixture lies 11 meV per atom below a measured form, which is in space group P6_3mc (COD 2107259).", "The band gap is indirect, from the zone-boundary point k = (0.5, 0.5, 0) to the zone-boundary point k = (0.5, 0, 0). The least direct gap lies at the zone-boundary point k = (0.5, 0.5, 0). Here k is in the reciprocal axes of the conventional cell."]}, "run_times": {"relaxation_and_ground_state": ["The learned potential PET-OMat, first guess at the structure, which DFT may not use (64 atoms): 35 s on 4 vCPUs (AMD EPYC).", "r²SCAN+rVV10 single point, 25 runs: from 7 s (64 atoms, 12 k-points, light settings) to 37 s (128 atoms, 8 k-points, spin-polarised, light settings) on 16 vCPUs (AMD EPYC), summing to 9.0 min.", "r²SCAN+rVV10 relaxation, 4 runs (64 atoms, spin-polarised): from 35 s (12 k-points, 8 steps) to 1.8 min (72 k-points, 3 steps) on 16 vCPUs (AMD EPYC), summing to 4.6 min.", "r²SCAN+rVV10 single point with band energies, 3 runs (64 atoms, spin-polarised): from 30 s (12 k-points, bands at 12 k-points) to 3.0 min (72 k-points, bands at 70 k-points) on 16 vCPUs (AMD EPYC), summing to 6.3 min.", "r²SCAN+rVV10+SOC single point with band energies (64 atoms, 12 k-points, bands at 12 k-points): 75 s on 16 vCPUs (AMD EPYC).", "Together these used 5.7 vCPU-hours."]}}